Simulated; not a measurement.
{"material": "Al(111) on CoSi(001) (FeSi structure)", "family": "metal films on ceramics with which they would react", "design": {"metal": "Al(111)", "substrate": "CoSi(001)"}, "interface": "Al(111) on CoSi(001) (FeSi structure)", "metal_structure": "fcc", "model": "A clean film on a clean face, at 0 K. It is strained to a common cell with at least six of its atoms to a layer, and never to a smaller one or a multiple of that, even where the two lattices match, so it usually meets the face at many different sites. The work of adhesion is the work to part them, or twice the metal's surface energy if that is less. The contact angle follows from it by the Young–Dupré equation.", "method": "r²SCAN+rVV10 with PAW at 450 eV, in the DFT code. The learned potential PET-MAD searched for the face's reconstruction and the film's placing, and DFT relaxed the lowest that it found, with the ceramic's lower half held and the film's outer layers rigid. There is no dipole correction. Each material's crystal and surface energy, and an insulator's band edges, were calculated once beforehand, and aren't among this design's timed runs.", "check_against_measurements": {"summary": "This method failed its check. On 45 pairs that would react, changes in the work of adhesion were 1.3 J/m² from those of liquid drops, mostly read at second hand, where 0.45 was allowed and predicting none gives 0.94. Under half of the large changes had the right sign. The drops' works were divided by 0.78, for temperature. A real drop lies on the products of its reaction, while this film lies on the unreacted crystal. The angle was not scored, and the height and any barrier are unchecked.", "properties": {}}, "caution": "Some of these results are doubtful; see the notes after them.", "work_of_adhesion_J_per_m2": 2.06, "work_to_part_J_per_m2": 2.76, "work_to_part_before_sides_relax_J_per_m2": 3.13, "work_to_part_by_PET_MAD_J_per_m2": 2.3, "given_back_as_sides_relax_J_per_m2": {"film": 0.17, "ceramic": 0.2}, "contact_angle_degrees": 0, "metal_surface_energy_J_per_m2": 1.03, "ceramic_surface_energy_mean_of_both_faces_J_per_m2": 2.4, "first_layer_above_highest_ceramic_atom_angstrom": 1.88, "first_layer_to_nearest_ceramic_atom": {"Al–Co": {"least_angstrom": 2.33, "mean_angstrom": 2.59, "film_atoms": 15, "film_atoms_near_the_least": 11, "near_means_within_angstrom": 0.35}, "Al–Si": {"least_angstrom": 2.5, "mean_angstrom": 2.71, "film_atoms": 15, "film_atoms_near_the_least": 12, "near_means_within_angstrom": 0.35}}, "in_the_top_angstrom_of_a_cell_of_the_bare_face": "2 Si and 2 Co", "area_angstrom2": 95.7, "film_principal_strains": [-0.019, -0.056], "angle_as_laid_between_film_shortest_in_plane_bond_and_face_shortest_repeat_degrees": 12.5, "k_mesh": [3, 3, 1], "crystals": ["CoSi is indexed in P213, with a = 4.376 Å, as DFT relaxed it. It started from the Crystallography Open Database's entry 1010036, which PET-MAD relaxed first."], "structure_relaxed_by_PET_MAD": {"cell_angstrom": [[4.376, 8.751, 0.0], [-8.751, 4.376, 0.0], [0.0, 0.0, 27.544]], "elements": ["Co", "Co", "Co", "Co", "Co", "Si", "Si", "Si", "Si", "Si", "Si", "Si", "Si", "Si", "Si", "Co", "Co", "Co", "Co", "Co", "Co", "Co", "Co", "Co", "Co", "Si", "Si", "Si", "Si", "Si", "Si", "Si", "Si", "Si", "Si", "Co", "Co", "Co", "Co", "Co", "Co", "Co", "Co", "Co", "Co", "Si", "Si", "Si", "Si", "Si", "Si", "Si", "Si", "Si", "Si", "Co", "Co", "Co", "Co", "Co", "Co", "Co", "Co", "Co", "Co", "Si", "Si", "Si", "Si", "Si", "Si", "Si", "Si", "Si", "Si", "Co", "Co", "Co", "Co", "Co", "Al", "Al", "Al", "Al", "Al", "Al", "Al", "Al", "Al", "Al", "Al", "Al", "Al", "Al", "Al", "Al", "Al", "Al", "Al", "Al", "Al", "Al", "Al", "Al", "Al", "Al", "Al", "Al", "Al", "Al", "Al", "Al", "Al", "Al", "Al", "Al", "Al", "Al", "Al", "Al", "Al", "Al", "Al", "Al", "Al", "Al", "Al", "Al", "Al", "Al", "Al", "Al", "Al", "Al", "Al", "Al", "Al", "Al", "Al", "Al"], "positions_angstrom": [[-0.494, 6.984, 5.547], [-4.87, 2.608, 5.547], [-4.87, 6.984, 5.547], [-4.87, 11.359, 5.547], [-0.494, 2.608, 5.547], [-2.69, 6.176, 5.5], [-2.69, 10.552, 5.5], [-7.066, 6.176, 5.5], [1.685, 6.176, 5.5], [-2.69, 1.8, 5.5], [-0.43, 4.792, 6.126], [-0.43, 9.167, 6.126], [-4.805, 4.792, 6.126], [-4.805, 9.167, 6.126], [-0.43, 0.416, 6.126], [-2.654, 8.328, 6.346], [-7.03, 3.952, 6.346], [1.721, 3.952, 6.346], [1.721, 8.328, 6.346], [-2.654, 3.952, 6.346], [-1.749, 6.091, 7.622], [-1.749, 10.467, 7.622], [-6.125, 6.091, 7.622], [2.627, 6.091, 7.622], [-1.749, 1.715, 7.622], [-3.975, 6.967, 7.635], [-3.975, 11.342, 7.635], [0.401, 2.591, 7.635], [0.401, 6.967, 7.635], [-3.975, 2.591, 7.635], [-1.778, 8.342, 8.458], [-6.154, 3.966, 8.458], [-6.154, 8.342, 8.458], [2.598, 8.342, 8.458], [-1.778, 3.966, 8.458], [-3.92, 4.831, 8.503], [-3.92, 9.207, 8.503], [-8.296, 4.831, 8.503], [0.456, 4.831, 8.503], [0.456, 9.207, 8.503], [-0.446, 7.02, 9.777], [-4.839, 2.653, 9.765], [-4.84, 7.012, 9.782], [-4.846, 11.402, 9.784], [-0.457, 2.645, 9.787], [-2.589, 6.143, 9.815], [-2.626, 10.535, 9.813], [-6.99, 6.137, 9.839], [1.77, 6.151, 9.849], [-2.595, 1.768, 9.831], [-0.384, 4.787, 10.642], [-0.408, 9.159, 10.618], [-4.799, 4.779, 10.64], [-4.776, 9.167, 10.648], [-0.417, 0.397, 10.672], [-2.64, 8.273, 10.664], [-7.051, 3.894, 10.705], [1.713, 3.896, 10.702], [1.715, 8.286, 10.711], [-2.652, 3.916, 10.678], [-1.683, 6.08, 11.947], [-1.734, 10.484, 11.918], [-6.1, 6.069, 11.992], [2.662, 6.108, 11.997], [-1.724, 1.748, 11.987], [-3.909, 6.895, 12.008], [-3.965, 11.309, 12.195], [0.418, 2.579, 12.127], [0.442, 6.969, 12.19], [-3.986, 2.632, 11.999], [-1.653, 8.283, 12.749], [-6.128, 3.898, 12.823], [-6.056, 8.282, 12.747], [2.59, 8.33, 12.86], [-1.678, 3.957, 12.768], [-3.887, 4.78, 12.959], [-3.865, 9.046, 12.857], [-8.292, 4.792, 12.939], [0.513, 4.77, 13.009], [0.446, 9.32, 12.857], [-4.802, 16.657, 15.018], [-5.295, 14.049, 14.941], [-1.591, 20.139, 15.066], [-2.265, 17.572, 15.12], [-6.869, 18.447, 14.944], [-7.419, 15.668, 14.497], [-8.01, 13.114, 15.103], [-4.286, 19.307, 14.98], [-8.885, 20.201, 14.544], [-9.392, 17.497, 15.102], [-10.081, 14.79, 14.377], [-6.354, 21.035, 15.239], [-2.674, 14.928, 14.545], [-12.017, 16.665, 15.003], [-8.324, 22.854, 15.141], [-3.748, 17.816, 17.377], [-4.29, 15.194, 17.315], [-4.883, 12.58, 17.333], [-1.112, 18.69, 17.428], [-5.77, 19.555, 17.439], [-6.37, 16.934, 17.295], [-6.919, 14.332, 17.308], [-3.137, 20.438, 17.389], [-7.855, 21.315, 17.389], [-8.384, 18.688, 17.348], [-8.958, 16.025, 17.271], [-5.18, 22.207, 17.377], [-10.43, 20.409, 17.285], [-11.016, 17.822, 17.305], [-11.575, 15.202, 17.402], [-2.654, 18.972, 19.74], [-3.238, 16.346, 19.74], [-3.821, 13.721, 19.74], [-4.405, 11.096, 19.74], [-4.696, 20.722, 19.74], [-5.28, 18.097, 19.74], [-5.863, 15.471, 19.74], [-6.447, 12.846, 19.74], [-6.738, 22.472, 19.74], [-7.322, 19.847, 19.74], [-7.905, 17.222, 19.74], [-8.489, 14.596, 19.74], [-9.364, 21.597, 19.74], [-9.947, 18.972, 19.74], [-10.531, 16.346, 19.74], [-4.794, 16.638, 22.044], [-5.377, 14.013, 22.044], [-1.585, 20.139, 22.044], [-2.168, 17.513, 22.044], [-6.836, 18.388, 22.044], [-7.419, 15.763, 22.044], [-8.002, 13.138, 22.044], [-4.21, 19.264, 22.044], [-8.878, 20.139, 22.044], [-9.461, 17.513, 22.044], [-10.044, 14.888, 22.044], [-6.252, 21.014, 22.044], [-2.752, 14.888, 22.044], [-12.086, 16.638, 22.044], [-8.294, 22.764, 22.044]]}, "structure_relaxed_by_DFT": {"cell_angstrom": [[4.376, 8.751, 0.0], [-8.751, 4.376, 0.0], [0.0, 0.0, 27.544]], "elements": ["Co", "Co", "Co", "Co", "Co", "Si", "Si", "Si", "Si", "Si", "Si", "Si", "Si", "Si", "Si", "Co", "Co", "Co", "Co", "Co", "Co", "Co", "Co", "Co", "Co", "Si", "Si", "Si", "Si", "Si", "Si", "Si", "Si", "Si", "Si", "Co", "Co", "Co", "Co", "Co", "Co", "Co", "Co", "Co", "Co", "Si", "Si", "Si", "Si", "Si", "Si", "Si", "Si", "Si", "Si", "Co", "Co", "Co", "Co", "Co", "Co", "Co", "Co", "Co", "Co", "Si", "Si", "Si", "Si", "Si", "Si", "Si", "Si", "Si", "Si", "Co", "Co", "Co", "Co", "Co", "Al", "Al", "Al", "Al", "Al", "Al", "Al", "Al", "Al", "Al", "Al", "Al", "Al", "Al", "Al", "Al", "Al", "Al", "Al", "Al", "Al", "Al", "Al", "Al", "Al", "Al", "Al", "Al", "Al", "Al", "Al", "Al", "Al", "Al", "Al", "Al", "Al", "Al", "Al", "Al", "Al", "Al", "Al", "Al", "Al", "Al", "Al", "Al", "Al", "Al", "Al", "Al", "Al", "Al", "Al", "Al", "Al", "Al", "Al", "Al"], "positions_angstrom": [[-0.494, 6.984, 5.547], [-4.87, 2.608, 5.547], [-4.87, 6.984, 5.547], [-4.87, 11.359, 5.547], [-0.494, 2.608, 5.547], [-2.69, 6.176, 5.5], [-2.69, 10.552, 5.5], [-7.066, 6.176, 5.5], [1.685, 6.176, 5.5], [-2.69, 1.8, 5.5], [-0.43, 4.792, 6.126], [-0.43, 9.167, 6.126], [-4.805, 4.792, 6.126], [-4.805, 9.167, 6.126], [-0.43, 0.416, 6.126], [-2.654, 8.328, 6.346], [-7.03, 3.952, 6.346], [1.721, 3.952, 6.346], [1.721, 8.328, 6.346], [-2.654, 3.952, 6.346], [-1.749, 6.091, 7.622], [-1.749, 10.467, 7.622], [-6.125, 6.091, 7.622], [2.627, 6.091, 7.622], [-1.749, 1.715, 7.622], [-3.975, 6.967, 7.635], [-3.975, 11.342, 7.635], [0.401, 2.591, 7.635], [0.401, 6.967, 7.635], [-3.975, 2.591, 7.635], [-1.778, 8.342, 8.458], [-6.154, 3.966, 8.458], [-6.154, 8.342, 8.458], [2.598, 8.342, 8.458], [-1.778, 3.966, 8.458], [-3.92, 4.831, 8.503], [-3.92, 9.207, 8.503], [-8.296, 4.831, 8.503], [0.456, 4.831, 8.503], [0.456, 9.207, 8.503], [-0.438, 7.017, 9.794], [-4.835, 2.654, 9.775], [-4.831, 7.008, 9.801], [-4.835, 11.397, 9.798], [-0.45, 2.642, 9.806], [-2.584, 6.144, 9.826], [-2.625, 10.54, 9.82], [-6.986, 6.143, 9.858], [1.777, 6.154, 9.858], [-2.595, 1.773, 9.845], [-0.375, 4.791, 10.647], [-0.4, 9.163, 10.613], [-4.796, 4.789, 10.642], [-4.769, 9.167, 10.653], [-0.413, 0.402, 10.667], [-2.632, 8.284, 10.672], [-7.041, 3.914, 10.704], [1.726, 3.913, 10.707], [1.726, 8.297, 10.708], [-2.644, 3.932, 10.68], [-1.672, 6.071, 11.958], [-1.728, 10.471, 11.913], [-6.092, 6.073, 12.023], [2.668, 6.106, 12.006], [-1.713, 1.734, 11.999], [-3.897, 6.899, 12.008], [-3.955, 11.31, 12.164], [0.433, 2.578, 12.122], [0.449, 6.968, 12.173], [-3.989, 2.639, 11.991], [-1.627, 8.266, 12.74], [-6.112, 3.882, 12.809], [-6.037, 8.294, 12.744], [2.612, 8.3, 12.843], [-1.662, 3.938, 12.754], [-3.881, 4.785, 12.965], [-3.818, 9.062, 12.863], [-8.273, 4.784, 12.924], [0.538, 4.767, 12.998], [0.465, 9.31, 12.82], [-4.815, 16.66, 15.006], [-5.293, 14.025, 14.897], [-1.627, 20.117, 15.038], [-2.29, 17.536, 15.113], [-6.884, 18.409, 14.915], [-7.399, 15.636, 14.428], [-8.03, 13.082, 15.054], [-4.314, 19.292, 14.95], [-8.93, 20.139, 14.491], [-9.388, 17.405, 15.098], [-10.102, 14.75, 14.329], [-6.423, 21.012, 15.196], [-2.693, 14.893, 14.544], [-12.036, 16.627, 14.947], [-8.377, 22.822, 15.14], [-3.754, 17.818, 17.391], [-4.303, 15.19, 17.335], [-4.89, 12.573, 17.337], [-1.12, 18.691, 17.441], [-5.772, 19.561, 17.446], [-6.373, 16.94, 17.328], [-6.924, 14.326, 17.274], [-3.147, 20.436, 17.402], [-7.846, 21.322, 17.424], [-8.39, 18.706, 17.341], [-8.965, 16.045, 17.39], [-5.195, 22.214, 17.347], [-10.44, 20.424, 17.342], [-11.031, 17.835, 17.264], [-11.578, 15.208, 17.398], [-2.654, 18.972, 19.717], [-3.237, 16.347, 19.717], [-3.82, 13.722, 19.717], [-4.404, 11.096, 19.717], [-4.696, 20.723, 19.717], [-5.279, 18.097, 19.717], [-5.862, 15.472, 19.717], [-6.446, 12.847, 19.717], [-6.738, 22.473, 19.717], [-7.321, 19.848, 19.717], [-7.904, 17.222, 19.717], [-8.488, 14.597, 19.717], [-9.363, 21.598, 19.717], [-9.946, 18.972, 19.717], [-10.53, 16.347, 19.717], [-4.793, 16.639, 22.02], [-5.376, 14.013, 22.02], [-1.584, 20.139, 22.02], [-2.167, 17.514, 22.02], [-6.835, 18.389, 22.02], [-7.418, 15.764, 22.02], [-8.002, 13.138, 22.02], [-4.209, 19.264, 22.02], [-8.877, 20.139, 22.02], [-9.46, 17.514, 22.02], [-10.044, 14.888, 22.02], [-6.251, 21.014, 22.02], [-2.751, 14.888, 22.02], [-12.086, 16.639, 22.02], [-8.293, 22.765, 22.02]]}, "work_of_adhesion_is_capped": "The calculated work to part is larger than the metal's own work of cohesion, so the work of adhesion is the latter. The work to part is the interface's, and a margin of under about 0.1 J/m² doesn't settle which would break first.", "notes_on_the_results": {"known_limit": "The work to part is the strained film's, while the metal's surface energy is the unstrained one. The contact angle, the cap on the work of adhesion and any interface energy therefore mix the two, and may be biased where the strain changes the film's area by over 5%, as it does in this cell. The size of that bias wasn't calculated. ", "warnings": ["The ceramic's top, from which the height is taken, is at its highest Co, and 0.20 Å above the bare face's. Of the atoms in its outer 1 Å, 4 of 10 Co have risen by 0.12 to 0.25 Å and 2 of 10 Si have sunk by 0.16 to 0.17 Å. The rest have kept their heights within 0.1 Å.", "By PET-MAD's energies of known phases, these two would react, by 0.09 eV an atom. This is their contact before any new phase has grown."]}, "run_times": ["search of a film's placings with PET-MAD (140 atoms): 134 s on 16 vCPUs (AMD EPYC).", "r²SCAN+rVV10 relaxation of a slab, 5 runs (60 to 140 atoms): 32 to 320 s each on 16 vCPUs (AMD EPYC, Intel Xeon)."]}